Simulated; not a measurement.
{"series": "on α-cristobalite SiO₂(101) with 4.9 single silanols per nm²: first HfL₄ binds at O–H and loses L as HL; then H₂O replaces the grafted group's L with OH, releasing HL; and in this step H₂O replaces the grafted group's L with OH, releasing HL", "what_changes": "the ligand L", "about": "These values are gathered from the members' own records, and the series may have further members that aren't given here. A pair of members is compared in the methods that have both. The methods disagree on it if two put it in opposite orders, each by more than any stated margin, and it's otherwise too close to tell if one is within that margin. Signs are counted likewise. A percentage is null where the mean size is within the margin. Agreement between methods doesn't show that they're right.", "quantities": [{"quantity": "the barrier from the lowest earlier minimum on the surface to the saddle, in eV"}, {"quantity": "the largest rise on the whole way from the reactants to the products, any desorption included, in eV", "methods_and_checks": ["Plane-wave PAW DFT on slabs in the DFT code, with no zero-point terms. A learned potential proposed the structures, r²SCAN+rVV10 converged them, and any other method is a single point on those. This sort of step missed our check against measurements. Against 4 measured apparent activation energies, of silanes with silica's OH and of water with Al–CH₃, with zero-point terms added, r²SCAN+rVV10 was off by 0.27 eV on average (31% of their mean size), and too low in 2. On the same structures the error was 0.26 eV (30%) in HSE06-D3(BJ), 0.28 eV (33%) in rev-vdW-DF2, 0.48 eV (56%) in RPBE. Of 5 differences over 0.3 eV between those cases, r²SCAN+rVV10 had the right sign in 3, and was off by 0.45 eV (55%) on average. One reference was measured in supercritical CO₂, and one is our slope through two measured rates. No barrier of a metal precursor, or on a nitride, was checked. As a rough test of energies, one molecule's ligand exchanges in r²SCAN+rVV10 released this share of a whole cycle's measured heat, which includes the film's condensation: 72% for Al₂O₃. RPBE has no dispersion term, so can put a state that dispersion binds, as it does a large adsorbed molecule, far too high. The methods' agreement is therefore also counted without it."], "members": [{"member": "Cl", "note": "Its own record lists a doubt.", "r²SCAN+rVV10": 1.46, "HSE06-D3(BJ)": 1.4, "rev-vdW-DF2": 1.3, "RPBE": 1.06, "ωB97M-V": 1.42}, {"member": "NEtMe", "note": "Its own record lists a doubt.", "r²SCAN+rVV10": 0.84, "HSE06-D3(BJ)": 0.68, "rev-vdW-DF2": 0.66, "RPBE": 0.74, "ωB97M-V": 0.88}], "agreement": {"margin": 0.03, "all methods but RPBE": {"on_each_member's_sign": {"agree": 2, "disagree": 0}, "on_each_pair's_order": {"agree": 1, "disagree": 0}}, "all methods": {"on_each_member's_sign": {"agree": 2, "disagree": 0}, "on_each_pair's_order": {"agree": 1, "disagree": 0}}, "HSE06-D3(BJ) against r²SCAN+rVV10": {"on_each_member's_sign": {"agree": 2, "disagree": 0}, "on_each_pair's_order": {"agree": 1, "disagree": 0}, "mean_difference": -0.11, "mean_absolute_difference_as_percent_of_the_mean_size": 9.6, "mean_absolute_difference_in_changes_between_members_as_percent_of_their_mean_size": 16.1}, "rev-vdW-DF2 against r²SCAN+rVV10": {"on_each_member's_sign": {"agree": 2, "disagree": 0}, "on_each_pair's_order": {"agree": 1, "disagree": 0}, "mean_difference": -0.17, "mean_absolute_difference_as_percent_of_the_mean_size": 14.8, "mean_absolute_difference_in_changes_between_members_as_percent_of_their_mean_size": 3.2}, "ωB97M-V against r²SCAN+rVV10": {"on_each_member's_sign": {"agree": 2, "disagree": 0}, "on_each_pair's_order": {"agree": 1, "disagree": 0}, "mean_difference": 0.0, "mean_absolute_difference_as_percent_of_the_mean_size": 3.5, "mean_absolute_difference_in_changes_between_members_as_percent_of_their_mean_size": 12.9}, "RPBE against r²SCAN+rVV10": {"on_each_member's_sign": {"agree": 2, "disagree": 0}, "on_each_pair's_order": {"agree": 1, "disagree": 0}, "mean_difference": -0.25, "mean_absolute_difference_as_percent_of_the_mean_size": 21.7, "mean_absolute_difference_in_changes_between_members_as_percent_of_their_mean_size": 48.4}}}, {"quantity": "the saddle's energy from the gas, in eV"}, {"quantity": "the adsorption energy, in eV", "methods_and_checks": ["Plane-wave PAW DFT on slabs in the DFT code, with no zero-point terms. A learned potential proposed the structures, r²SCAN+rVV10 converged them, and any other method is a single point on those. This sort of step missed our check against measurements. Against 4 measured apparent activation energies, of silanes with silica's OH and of water with Al–CH₃, with zero-point terms added, r²SCAN+rVV10 was off by 0.27 eV on average (31% of their mean size), and too low in 2. On the same structures the error was 0.26 eV (30%) in HSE06-D3(BJ), 0.28 eV (33%) in rev-vdW-DF2, 0.48 eV (56%) in RPBE. Of 5 differences over 0.3 eV between those cases, r²SCAN+rVV10 had the right sign in 3, and was off by 0.45 eV (55%) on average. One reference was measured in supercritical CO₂, and one is our slope through two measured rates. No barrier of a metal precursor, or on a nitride, was checked. As a rough test of energies, one molecule's ligand exchanges in r²SCAN+rVV10 released this share of a whole cycle's measured heat, which includes the film's condensation: 72% for Al₂O₃. RPBE has no dispersion term, so can put a state that dispersion binds, as it does a large adsorbed molecule, far too high. The methods' agreement is therefore also counted without it."], "members": [{"member": "Cl", "note": "Its own record lists a doubt.", "r²SCAN+rVV10": -1.15, "HSE06-D3(BJ)": -1.04, "rev-vdW-DF2": -1.03, "RPBE": -0.59, "ωB97M-V": -1.13}, {"member": "NEtMe", "note": "Its own record lists a doubt.", "r²SCAN+rVV10": -0.84, "HSE06-D3(BJ)": -0.83, "rev-vdW-DF2": -0.8, "RPBE": -0.44, "ωB97M-V": -0.76}], "agreement": {"margin": 0.03, "all methods but RPBE": {"on_each_member's_sign": {"agree": 2, "disagree": 0}, "on_each_pair's_order": {"agree": 1, "disagree": 0}}, "all methods": {"on_each_member's_sign": {"agree": 2, "disagree": 0}, "on_each_pair's_order": {"agree": 1, "disagree": 0}}, "HSE06-D3(BJ) against r²SCAN+rVV10": {"on_each_member's_sign": {"agree": 2, "disagree": 0}, "on_each_pair's_order": {"agree": 1, "disagree": 0}, "mean_difference": 0.06, "mean_absolute_difference_as_percent_of_the_mean_size": 6.0, "mean_absolute_difference_in_changes_between_members_as_percent_of_their_mean_size": 32.3}, "rev-vdW-DF2 against r²SCAN+rVV10": {"on_each_member's_sign": {"agree": 2, "disagree": 0}, "on_each_pair's_order": {"agree": 1, "disagree": 0}, "mean_difference": 0.08, "mean_absolute_difference_as_percent_of_the_mean_size": 8.0, "mean_absolute_difference_in_changes_between_members_as_percent_of_their_mean_size": 25.8}, "ωB97M-V against r²SCAN+rVV10": {"on_each_member's_sign": {"agree": 2, "disagree": 0}, "on_each_pair's_order": {"agree": 1, "disagree": 0}, "mean_difference": 0.05, "mean_absolute_difference_as_percent_of_the_mean_size": 5.0, "mean_absolute_difference_in_changes_between_members_as_percent_of_their_mean_size": 19.4}, "RPBE against r²SCAN+rVV10": {"on_each_member's_sign": {"agree": 2, "disagree": 0}, "on_each_pair's_order": {"agree": 1, "disagree": 0}, "mean_difference": 0.48, "mean_absolute_difference_as_percent_of_the_mean_size": 48.2, "mean_absolute_difference_in_changes_between_members_as_percent_of_their_mean_size": 51.6}}}, {"quantity": "the reaction energy, in eV", "methods_and_checks": ["Plane-wave PAW DFT on slabs in the DFT code, with no zero-point terms. A learned potential proposed the structures, r²SCAN+rVV10 converged them, and any other method is a single point on those. This sort of step missed our check against measurements. Against 4 measured apparent activation energies, of silanes with silica's OH and of water with Al–CH₃, with zero-point terms added, r²SCAN+rVV10 was off by 0.27 eV on average (31% of their mean size), and too low in 2. On the same structures the error was 0.26 eV (30%) in HSE06-D3(BJ), 0.28 eV (33%) in rev-vdW-DF2, 0.48 eV (56%) in RPBE. Of 5 differences over 0.3 eV between those cases, r²SCAN+rVV10 had the right sign in 3, and was off by 0.45 eV (55%) on average. One reference was measured in supercritical CO₂, and one is our slope through two measured rates. No barrier of a metal precursor, or on a nitride, was checked. As a rough test of energies, one molecule's ligand exchanges in r²SCAN+rVV10 released this share of a whole cycle's measured heat, which includes the film's condensation: 72% for Al₂O₃. RPBE has no dispersion term, so can put a state that dispersion binds, as it does a large adsorbed molecule, far too high. The methods' agreement is therefore also counted without it."], "members": [{"member": "Cl", "note": "Its own record lists a doubt.", "r²SCAN+rVV10": 0.31, "HSE06-D3(BJ)": 0.36, "rev-vdW-DF2": 0.27, "RPBE": 0.3, "ωB97M-V": 0.29}, {"member": "NEtMe", "note": "Its own record lists a doubt.", "r²SCAN+rVV10": -0.6, "HSE06-D3(BJ)": -0.57, "rev-vdW-DF2": -0.57, "RPBE": -1.18, "ωB97M-V": -0.57}], "agreement": {"margin": 0.03, "all methods but RPBE": {"on_each_member's_sign": {"agree": 2, "disagree": 0}, "on_each_pair's_order": {"agree": 1, "disagree": 0}}, "all methods": {"on_each_member's_sign": {"agree": 2, "disagree": 0}, "on_each_pair's_order": {"agree": 1, "disagree": 0}}, "HSE06-D3(BJ) against r²SCAN+rVV10": {"on_each_member's_sign": {"agree": 2, "disagree": 0}, "on_each_pair's_order": {"agree": 1, "disagree": 0}, "mean_difference": 0.04, "mean_absolute_difference_as_percent_of_the_mean_size": 8.8, "mean_absolute_difference_in_changes_between_members_as_percent_of_their_mean_size": 2.2}, "rev-vdW-DF2 against r²SCAN+rVV10": {"on_each_member's_sign": {"agree": 2, "disagree": 0}, "on_each_pair's_order": {"agree": 1, "disagree": 0}, "mean_difference": -0.005, "mean_absolute_difference_as_percent_of_the_mean_size": 7.7, "mean_absolute_difference_in_changes_between_members_as_percent_of_their_mean_size": 7.7}, "ωB97M-V against r²SCAN+rVV10": {"on_each_member's_sign": {"agree": 2, "disagree": 0}, "on_each_pair's_order": {"agree": 1, "disagree": 0}, "mean_difference": 0.005, "mean_absolute_difference_as_percent_of_the_mean_size": 5.5, "mean_absolute_difference_in_changes_between_members_as_percent_of_their_mean_size": 5.5}, "RPBE against r²SCAN+rVV10": {"on_each_member's_sign": {"agree": 2, "disagree": 0}, "on_each_pair's_order": {"agree": 1, "disagree": 0}, "mean_difference": -0.295, "mean_absolute_difference_as_percent_of_the_mean_size": 64.8, "mean_absolute_difference_in_changes_between_members_as_percent_of_their_mean_size": 62.6}}}]}